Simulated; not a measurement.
{"formula": "Tl3TiSb3S8", "space_group": "R-3m", "property": "band gap", "method": {"name": "HSE06, without phonons or spin–orbit coupling, but for the values that name the coupling", "program": "dft", "known_error": "In our tests on 56 compounds of Tl, Pb or Bi, HSE06 without spin–orbit coupling missed the measured gap by 0.5 eV on average, and was usually too wide."}, "notes": ["The change that spin–orbit coupling makes to the gap is from HSE06 made self-consistent with it.", "In our tests on 16 gaps under 4 eV, HSE06 with the coupling was 0.2 eV narrower than measured on average, and it can be 1 eV narrower in an ionic crystal.", "Coordinates of k are in the reciprocal axes of the conventional cell."], "values": {"band_gap_eV": 0.68, "gap_type": "indirect", "valence_top_at": "zone-boundary point k = (0, 0.5, 1)", "conduction_bottom_at": "Γ", "least_direct_gap_eV": 0.91, "least_direct_gap_at": "Γ", "band_gap_with_spin_orbit_eV": 0.53, "least_direct_gap_with_spin_orbit_eV": 0.76}, "structure": {"cell": {"a": 7.738, "c": 22.273}, "sites": [["Tl", "9d", 0.5, 0, 0.5], ["Ti", "3a", 0, 0, 0], ["Sb", "9e", 0.5, 0, 0], ["S", "6c", 0, 0, 0.2634], ["S", "18h", 0.1532, 0.8468, 0.063]], "relaxed_in": "r²SCAN+rVV10", "starting_structure": "a calculated one from the Alexandria database"}, "ground_state": {"method": "r²SCAN+rVV10", "program": "dft", "energy_above_hull_meV_per_atom": 40, "band_gap_eV": 0.42, "band_gap_with_spin_orbit_eV": 0.28, "magnetic_order": "none"}, "notes_on_the_results": {"notes": ["The coupling changes the ground state's gap by at most a third, and on average narrows its direct gaps by under a third of the least one, so the bands are taken not to be inverted by it."]}, "run_times": {"this_property": ["HSE06 single point with band energies, 2 runs (15 atoms): 37 s (25 k-points, bands at 6 k-points) and 68 s (50 k-points, bands at 5 k-points) on 16 vCPUs (Intel Xeon).", "HSE06 single point, 2 runs (15 atoms): 19 s (50 k-points) and 20 s (25 k-points) on 16 vCPUs (Intel Xeon).", "HSE06+SOC single point with band energies, 2 runs (15 atoms, 25 k-points): 2.0 min (bands at 1 k-point) and 3.0 min (bands at 3 k-points) on 32 vCPUs (Intel Xeon).", "Together these used 3.3 vCPU-hours."]}}